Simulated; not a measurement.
{"formula": "Sr6Cu(CN2)2N3", "space_group": "P2_1/c", "property": "orbital make-up of the electronic states", "method": {"name": "r²SCAN, with Löwdin's projections of the states", "program": "our DFT code", "known_error": "In our tests on 61 crystals, our DFT code and VASP agreed within 0.05 eV on a centre and 1 point on a share nine times in ten, but another choice of orbitals often changes a share by 10 to 60% of itself, and typically moves a centre by 0.1 eV, or by 0.3 for an early metal's d and 0.7 for a metal's p."}, "notes": ["Our DFT code projects the states on free atoms' orbitals, made orthogonal by Löwdin's method, and our own script averages over energy, so counts and shares are approximate.", "A shell's centre is the mean energy of the middle 80% of its filled states, over all its element's atoms, and its marks are the means around their 10% and 90% points. Its count includes its share of the bonds, so a formally empty shell has one too.", "What a shell has below the lowest energy that is counted, as in the 2s bands of N, O and F, is left out, so its count can be short.", "Energies are from the valence-band top, and states are counted down to −12 eV. A shell may have gaps between its marks, so its centre is a mean and needn't be a level. Weight in a distant band can pull a mark far out, and the centre too.", "The shares of the highest filled and the lowest empty state are means over any states that are degenerate with them. Those within 0.3 eV can differ, since a flatter band nearby can outweigh that state.", "The rest of the states lies in shells that aren't named, such as most elements' outer s, or in no orbital, as between the atoms. Most metals' empty p shells aren't projected on, so their neighbours' counts and shares take in part of that weight.", "The empty d shell of Sr is projected on for the shares, and not for the counts.", "The d shell of Sr is wide enough to take in part of the neighbours' states, so its weight in the filled states can be too high.", "The remaining notes are on the crystal's structure and ground state.", "The gap in r²SCAN is typically 20 to 30% too narrow, by our tests."], "values": {"filled_shells": {"Cu 3d": {"electrons_per_atom": 9.5, "centre_eV": -2.4, "lower_mark_eV": -3.3, "upper_mark_eV": -0.8}, "C 2p": {"electrons_per_atom": 2.0, "centre_eV": -6.92, "lower_mark_eV": -7.2, "upper_mark_eV": -6.4}, "N 2p": {"electrons_per_atom": 4.4, "centre_eV": -3.14, "lower_mark_eV": -7.2, "upper_mark_eV": -0.5}}, "shares_within_0.3_eV_of_the_valence_band_top_percent": {"N 2p": 55, "Cu 3d": 27, "Sr 4d": 15, "the rest": 4}, "shares_within_0.3_eV_of_the_conduction_band_bottom_percent": {"Sr 4d": 74, "N 2p": 9, "C 2p": 2, "the rest": 15}, "shares_of_the_highest_filled_state_percent": {"N 2p": 61, "Cu 3d": 25, "Sr 4d": 11, "the rest": 3}, "shares_of_the_lowest_empty_state_percent": {"Sr 4d": 75, "N 2p": 6, "C 2p": 1, "the rest": 18}}, "structure": {"cell": {"a": 3.847, "b": 9.885, "c": 14.662, "beta": 92.04}, "sites": [["Sr", "4e", 0.0075, 0.0723, 0.6092], ["Sr", "4e", 0.467, 0.2458, 0.4446], ["Sr", "4e", 0.4683, 0.1022, 0.1666], ["Cu", "2a", 0, 0, 0], ["C", "4e", 0.1703, 0.7282, 0.7165], ["N", "2d", 0.5, 0, 0.5], ["N", "4e", 0.0142, 0.6683, 0.1924], ["N", "4e", 0.021, 0.6706, 0.4445], ["N", "4e", 0.3554, 0.6327, 0.7416]], "relaxed_in": "r²SCAN", "starting_structure": "a calculated one from the Open Quantum Materials Database"}, "ground_state": {"method": "r²SCAN", "program": "our DFT code", "energy_above_hull_meV_per_atom": 0, "magnetic_order": "none"}, "run_times": {"this_property": ["Our DFT code, r²SCAN single point with density of states, 2 runs (32 atoms, 63 k-points, 360-point k-mesh for the density of states): 90 s to 1.7 min each on 16 vCPUs (AMD EPYC).", "Of these, the runs added for the analysis of the shells (methods run: r²SCAN) used 24 vCPU-minutes.", "Of these, the runs added for the analysis of the band edges (methods run: r²SCAN) used 27 vCPU-minutes.", "A calculation may also rest on runs that weren't added for it."]}}